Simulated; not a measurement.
{"formula": "Ca6PN2Br3", "space_group": "C2/m", "property": "effective masses", "method": {"name": "r²SCAN without spin–orbit coupling or phonons, as the bare bands' conductivity masses, averaged over each edge's carriers at 300 K", "program": "The DFT code and BoltzTraP2 26.3.1", "known_error": "We have no test on bands as narrow as its holes', whose masses depend strongly on the functional, and whose real carriers often hop as small polarons, while in our tests the electrons' masses of 12 semiconductors were 8% off HSE06's."}, "notes": ["A carrier's mass is the harmonic mean over directions.", "The distance to the next band is the least at one k-point, among the states within 0.1 eV of the edge.", "Coordinates of k are in the reciprocal axes of the conventional cell.", "The remaining notes are on the crystal's structure and ground state.", "The gap in r²SCAN is typically 20 to 30% too narrow, by our tests."], "structure": {"cell": {"a": 6.699, "b": 11.599, "c": 7.307, "beta": 107.82}, "sites": [["Ca", "4i", 0.3044, 0, 0.8164], ["Ca", "8j", 0.2443, 0.1829, 0.1841], ["P", "2a", 0, 0, 0], ["N", "4g", 0, 0.3334, 0], ["Br", "2d", 0, 0.5, 0.5], ["Br", "4h", 0, 0.164, 0.5]], "relaxed_in": "r²SCAN", "starting_structure": "a calculated one from the Alexandria database"}, "values": {"electron_mass_mₑ": 0.65, "electron_masses_by_direction_mₑ": {"at 16° from [10−1]": 0.6, "at 11° from [101]": 0.67, "along b": 0.69}, "electron_density_of_states_mass_mₑ": 1.5, "effective_density_of_conduction_states_at_300_K_per_cm3": 4.8e+19, "conduction_bottom_at": "zone-boundary point k = (0.5, 0.5, −0.5)", "distance_to_the_next_conduction_band_eV": 0.34, "hole_mass_mₑ": 12, "hole_masses_by_direction_mₑ": {"at 15° from a": 9.4, "along b": 11, "at 15° from the normal to the ab plane": 24}, "hole_density_of_states_mass_mₑ": 14, "effective_density_of_valence_states_at_300_K_per_cm3": 1.3e+21, "valence_top_at": "zone-boundary point k = (0, 1, 0)", "distance_to_the_next_valence_band_eV": 0.01}, "ground_state": {"method": "r²SCAN", "program": "dft", "energy_above_hull_meV_per_atom": 31, "magnetic_order": "none"}, "notes_on_the_results": {"notes": ["The conduction band comes within 0.02 eV of its bottom at the zone-boundary point k = (0, 1, 0) too."]}, "run_times": {"this_property": ["r²SCAN single point with band energies, 5 runs (12 atoms, 32 k-points): from 9 s (bands at 63 k-points) to 31 s (bands at 293 k-points) on 16 vCPUs (Intel Xeon), summing to 95 s.", "r²SCAN single point with band energies (12 atoms, 32 k-points, bands at 14 k-points): 11 s on 4 vCPUs (Intel Xeon).", "BoltzTraP2, band interpolation and Boltzmann transport (12 atoms, 6 bands, 598 irreducible k-points): 21 s on 4 vCPUs (AMD EPYC).", "Together these used 27 vCPU-minutes."]}}